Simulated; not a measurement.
{"pair": "Al–Ir", "atomic_numbers": [13, 77], "series": ["Short-range repulsion between Al and another atom", "Short-range repulsion between Ir and another atom"], "about": "The energy of two neutral atoms as they're pushed together, over that of the separate atoms in the same method. It sets how an ion scatters and slows in plasma etching, sputtering and implantation. Each value is that of the lowest electronic state found with the nuclei at rest. A real collision can be too fast to stay in that state, and can eject electrons, and in a solid the neighbours change the last few eV.", "method": "All-electron calculations in PySCF, spin-unrestricted, with scalar relativity (spin-free X2C), Gaussian nuclei, density fitting and no spin–orbit coupling. The basis is Dyall's uncontracted all-electron triple-zeta one, to which we added even-tempered diffuse functions, and d and f functions in its gaps. It has no counterpoise correction. Of the functionals, r²SCAN is the main one, and only ωB97M-V has a term for dispersion.", "search": "At each distance r²SCAN searched the spins and the numbers of filled σ, π, δ and φ orbitals, in the like double-zeta basis, with real orbitals and the symmetry C2v. It moved one electron at a time, tried the neighbouring distances' configurations and orbitals, and tried opposite spins on the two atoms. The other methods ranked up to twelve of its configurations within 2 eV of its lowest, in that basis. Its own lowest few and each of theirs were then run in the triple-zeta basis, where each method gives its lowest. They all start from r²SCAN's orbitals, so they can miss a state that it puts higher or lacks, as where Hartree–Fock would part the two spins further, or slide into another of the same symmetry. No solution's stability was tested, so one may be a saddle point, and too high. For each free atom, up to eight within 2 eV were run in every method. A d-block atom was also run from every high-spin filling of its s and d orbitals, and of their hybrids. Under about 100 eV, Hartree–Fock then made a like search of its own for the pair, and gives the lower of its two results. MP2 and CCSD(T) weren't run on that search's states.", "correlated_methods": "CCSD(T) is unrestricted MP2 in the triple-zeta basis, plus the difference between CCSD(T) and MP2 in the double-zeta one, without its highest empty orbitals. For the pair it's the lowest over the configurations that are lowest in r²SCAN, ωB97M-V or MP2. A run with an amplitude over 0.6 has broken down, and isn't counted, for the pair or for an atom. CCSD(T) also needs the same Hartree–Fock determinant in both bases. So under 100 eV it isn't given where a jump in the difference between their MP2 correlation energies suggests otherwise, as at about 0.2% of points. MP2 and CCSD(T) correlate the outer 12 of the 90 electrons, and are given only at distances where a gap still lies between those and the rest. In MP2 tests of four heavy pairs that freeze shallow shells, that raised the repulsion by up to 4% at 20 to 110 eV, and by up to 16% at a few eV.", "formulas": "ZBL, Kr–C and Molière aren't calculations of this pair. They're the general screened Coulomb formulas that simulators of sputtering and implantation use, with the last two on Firsov's screening length, as in SDTrimSP's manual (Mutzke et al., report IPP 2019-02).", "numerical_checks": "A sample of 89 pairs was searched again, about twice as widely. Atoms with open d shells are the hardest to search, and there is one such atom in 39 of those pairs, and two in 14. Of the sample's 1845 distances, the second search was over 0.05 eV lower at 5 (at worst by 0.08 eV, for Mg–La at 2.2 Å, or 4% of its energy of 2.11 eV), and the first at 4 (at worst by 0.12 eV, for Br–Zr at 2 Å, or 7.1% of its energy of -1.67 eV). At 24 test geometries of 12 pairs, a much finer grid, exact integrals on the same density, and dropping fewer nearly dependent functions each moved r²SCAN's repulsion by at most 0.004 eV, and at most 0.7%.", "lab_check": "This sort of pair hasn't been checked against measurements, which we have only for pairs of noble gases. Pairs of noble gases missed our check against 26 curves of 14 pairs, which were fitted to the scattering of fast beams between 1954 and 1974, and mostly come from one review (Leonas, Sov. Phys. Usp. 15, 266 (1973)). At the middles of those curves, from 0.4 to 78 eV, r²SCAN's closest approach is off by a mean 5.4% (the mark was 5%, the signed mean is +3.7% and the worst 13%), CCSD(T)'s by 5.4% and the ZBL formula's by 9.7%. In its changes between pairs, of a mean 0.61 Å, r²SCAN is off by 21% (the mark was a third), with the right sign in 219 of the 222 over 0.1 Å.", "doubts": ["All the methods lack spin–orbit coupling, which is strong in Ir. In rough tests of six pairs with W, Pt, Pb or Bi (smeared r²SCAN without spin, in the double-zeta basis), it raised the repulsion by 8 to 48% at 2 to 5 eV, and moved it by up to 5% near 35 eV, and by at most 0.6% over 200 eV. So the last few eV are probably too low, and the free atom's spin needn't be the real one's."], "free_atoms_in_r²SCAN": {"Al": {"spin": 1, "highest_filled_level_eV": -3.33}, "Ir": {"spin": 3, "highest_filled_level_eV": -5.71}}, "energies_eV": [{"distance_Å": 0.25, "r²SCAN": 9389.9, "LDA": 9375.1, "PBE0": 9386.8, "ωB97M-V": 9389.9, "Hartree–Fock": 9393.8, "ZBL": 10146.9, "Kr–C": 9490.9, "Molière": 9597.5}, {"distance_Å": 0.3, "r²SCAN": 5994.5, "LDA": 5982.5, "PBE0": 5992.5, "ωB97M-V": 5995.0, "Hartree–Fock": 5998.8, "ZBL": 6553.6, "Kr–C": 6128.9, "Molière": 6447.8}, {"distance_Å": 0.35, "r²SCAN": 4024.1, "LDA": 4013.5, "PBE0": 4022.6, "ωB97M-V": 4024.8, "Hartree–Fock": 4028.7, "ZBL": 4420.1, "Kr–C": 4124.1, "Molière": 4530.8}, {"distance_Å": 0.4, "r²SCAN": 2805.9, "LDA": 2795.9, "PBE0": 2804.5, "ωB97M-V": 2806.4, "Hartree–Fock": 2811.4, "ZBL": 3083.7, "Kr–C": 2864.2, "Molière": 3284.8}, {"distance_Å": 0.45, "r²SCAN": 1998.7, "LDA": 1990.1, "PBE0": 1997.5, "ωB97M-V": 1999.2, "Hartree–Fock": 2003.7, "ZBL": 2210.5, "Kr–C": 2040.6, "Molière": 2435.3}, {"distance_Å": 0.5, "r²SCAN": 1445.2, "LDA": 1437.9, "PBE0": 1444.3, "ωB97M-V": 1445.7, "Hartree–Fock": 1449.5, "ZBL": 1620.1, "Kr–C": 1484.9, "Molière": 1835.4}, {"distance_Å": 0.6, "r²SCAN": 795.9, "LDA": 790.5, "PBE0": 795.6, "ωB97M-V": 796.8, "Hartree–Fock": 799.7, "MP2": 797.9, "CCSD(T)": 798.1, "ZBL": 916.7, "Kr–C": 827.3, "Molière": 1079.3}, {"distance_Å": 0.7, "r²SCAN": 469.2, "LDA": 464.7, "PBE0": 469.1, "ωB97M-V": 469.9, "Hartree–Fock": 473.2, "MP2": 471.1, "CCSD(T)": 471.5, "ZBL": 546.6, "Kr–C": 485.8, "Molière": 655.3}, {"distance_Å": 0.8, "r²SCAN": 288.0, "LDA": 284.2, "PBE0": 288.1, "ωB97M-V": 288.8, "Hartree–Fock": 292.0, "MP2": 290.0, "CCSD(T)": 290.5, "ZBL": 338.8, "Kr–C": 296.6, "Molière": 406.7}, {"distance_Å": 0.9, "r²SCAN": 179.3, "LDA": 176.0, "PBE0": 179.4, "ωB97M-V": 180.1, "Hartree–Fock": 183.3, "MP2": 181.0, "CCSD(T)": 181.6, "ZBL": 216.4, "Kr–C": 186.4, "Molière": 256.6}, {"distance_Å": 1.0, "r²SCAN": 112.1, "LDA": 108.9, "PBE0": 112.1, "ωB97M-V": 112.5, "Hartree–Fock": 115.7, "MP2": 113.2, "CCSD(T)": 113.7, "ZBL": 141.7, "Kr–C": 119.7, "Molière": 163.9}, {"distance_Å": 1.1, "r²SCAN": 70.06, "LDA": 67.33, "PBE0": 70.21, "ωB97M-V": 70.46, "Hartree–Fock": 73.84, "MP2": 70.82, "CCSD(T)": 71.39, "ZBL": 94.81, "Kr–C": 78.17, "Molière": 105.8}, {"distance_Å": 1.2, "r²SCAN": 43.26, "LDA": 40.87, "PBE0": 43.55, "ωB97M-V": 43.82, "Hartree–Fock": 47.07, "MP2": 43.86, "CCSD(T)": 44.43, "ZBL": 64.63, "Kr–C": 51.7, "Molière": 68.82}, {"distance_Å": 1.3, "r²SCAN": 26.4, "LDA": 24.21, "PBE0": 26.7, "ωB97M-V": 26.84, "Hartree–Fock": 30.31, "MP2": 26.78, "CCSD(T)": 27.3, "ZBL": 44.82, "Kr–C": 34.53, "Molière": 45.1}, {"distance_Å": 1.4, "r²SCAN": 15.68, "LDA": 13.64, "PBE0": 15.91, "ωB97M-V": 15.94, "Hartree–Fock": 19.58, "MP2": 15.45, "CCSD(T)": 16.24, "ZBL": 31.56, "Kr–C": 23.25, "Molière": 29.73}, {"distance_Å": 1.5, "r²SCAN": 8.747, "LDA": 6.837, "PBE0": 8.922, "ωB97M-V": 8.874, "Hartree–Fock": 12.07, "MP2": 8.336, "CCSD(T)": 9.167, "ZBL": 22.55, "Kr–C": 15.75, "Molière": 19.69}, {"distance_Å": 1.6, "r²SCAN": 3.984, "LDA": 2.41, "PBE0": 4.301, "ωB97M-V": 4.284, "Hartree–Fock": 7.051, "MP2": 3.671, "CCSD(T)": 4.528, "ZBL": 16.33, "Kr–C": 10.73, "Molière": 13.11}, {"distance_Å": 1.8, "r²SCAN": -1.353, "LDA": -2.547, "PBE0": -1.033, "ωB97M-V": -0.843, "Hartree–Fock": 1.732, "MP2": -1.389, "CCSD(T)": -0.771, "ZBL": 8.859, "Kr–C": 5.044, "Molière": 5.87}, {"distance_Å": 2.0, "r²SCAN": -3.316, "LDA": -4.427, "PBE0": -3.003, "ωB97M-V": -2.81, "Hartree–Fock": -0.234, "MP2": -3.413, "CCSD(T)": -2.823, "ZBL": 5.0, "Kr–C": 2.403, "Molière": 2.662}], "closest_approach": {"about": "The turning point of a head-on collision with that energy in the centre-of-mass frame, by interpolating each method's energies.", "values": [{"energy_eV": 1, "distance_Å": {"r²SCAN": 1.689, "LDA": 1.642, "PBE0": 1.701, "ωB97M-V": 1.705, "Hartree–Fock": 1.847, "MP2": 1.684, "CCSD(T)": 1.711, "ZBL": 2.623, "Kr–C": 2.24, "Molière": 2.251}, "formulas'_errors_in_%_of_r²SCAN's_distance": {"ZBL": 55.3, "Kr–C": 32.7, "Molière": 33.3}, "of_the_methods_but_Hartree–Fock": {"spread_in_%_of_r²SCAN's_distance": 4.1, "against_ZBL": "all stop the atoms closer together"}}, {"energy_eV": 3, "distance_Å": {"r²SCAN": 1.626, "LDA": 1.584, "PBE0": 1.636, "ωB97M-V": 1.636, "Hartree–Fock": 1.735, "MP2": 1.619, "CCSD(T)": 1.643, "ZBL": 2.189, "Kr–C": 1.94, "Molière": 1.97}, "formulas'_errors_in_%_of_r²SCAN's_distance": {"ZBL": 34.6, "Kr–C": 19.3, "Molière": 21.1}, "of_the_methods_but_Hartree–Fock": {"spread_in_%_of_r²SCAN's_distance": 3.6, "against_ZBL": "all stop the atoms closer together"}}, {"energy_eV": 10, "distance_Å": {"r²SCAN": 1.479, "LDA": 1.448, "PBE0": 1.482, "ωB97M-V": 1.481, "Hartree–Fock": 1.537, "MP2": 1.472, "CCSD(T)": 1.486, "ZBL": 1.759, "Kr–C": 1.618, "Molière": 1.667}, "formulas'_errors_in_%_of_r²SCAN's_distance": {"ZBL": 19.0, "Kr–C": 9.4, "Molière": 12.7}, "of_the_methods_but_Hartree–Fock": {"spread_in_%_of_r²SCAN's_distance": 2.5, "against_ZBL": "all stop the atoms closer together"}}, {"energy_eV": 30, "distance_Å": {"r²SCAN": 1.274, "LDA": 1.26, "PBE0": 1.277, "ωB97M-V": 1.278, "Hartree–Fock": 1.302, "MP2": 1.278, "CCSD(T)": 1.281, "ZBL": 1.415, "Kr–C": 1.335, "Molière": 1.398}, "formulas'_errors_in_%_of_r²SCAN's_distance": {"ZBL": 11.0, "Kr–C": 4.8, "Molière": 9.7}, "of_the_methods_but_Hartree–Fock": {"spread_in_%_of_r²SCAN's_distance": 1.7, "against_ZBL": "all stop the atoms closer together"}}, {"energy_eV": 100, "distance_Å": {"r²SCAN": 1.024, "LDA": 1.018, "PBE0": 1.025, "ωB97M-V": 1.025, "Hartree–Fock": 1.032, "MP2": 1.026, "CCSD(T)": 1.028, "ZBL": 1.086, "Kr–C": 1.042, "Molière": 1.113}, "formulas'_errors_in_%_of_r²SCAN's_distance": {"ZBL": 6.1, "Kr–C": 1.7, "Molière": 8.6}, "of_the_methods_but_Hartree–Fock": {"spread_in_%_of_r²SCAN's_distance": 1.0, "against_ZBL": "all stop the atoms closer together"}}, {"energy_eV": 300, "distance_Å": {"r²SCAN": 0.792, "LDA": 0.789, "PBE0": 0.792, "ωB97M-V": 0.792, "Hartree–Fock": 0.794, "MP2": 0.793, "CCSD(T)": 0.793, "ZBL": 0.827, "Kr–C": 0.798, "Molière": 0.866}, "formulas'_errors_in_%_of_r²SCAN's_distance": {"ZBL": 4.4, "Kr–C": 0.8, "Molière": 9.4}, "of_the_methods_but_Hartree–Fock": {"spread_in_%_of_r²SCAN's_distance": 0.6, "against_ZBL": "all stop the atoms closer together"}}, {"energy_eV": 1000, "distance_Å": {"r²SCAN": 0.56, "LDA": 0.559, "PBE0": 0.56, "ωB97M-V": 0.56, "Hartree–Fock": 0.561, "ZBL": 0.584, "Kr–C": 0.566, "Molière": 0.615}, "formulas'_errors_in_%_of_r²SCAN's_distance": {"ZBL": 4.3, "Kr–C": 1.1, "Molière": 9.8}, "of_the_methods_but_Hartree–Fock": {"spread_in_%_of_r²SCAN's_distance": 0.2, "against_ZBL": "all stop the atoms closer together"}}, {"energy_eV": 3000, "distance_Å": {"r²SCAN": 0.3904, "LDA": 0.39, "PBE0": 0.3904, "ωB97M-V": 0.3905, "Hartree–Fock": 0.3907, "ZBL": 0.404, "Kr–C": 0.3934, "Molière": 0.4148}, "formulas'_errors_in_%_of_r²SCAN's_distance": {"ZBL": 3.5, "Kr–C": 0.8, "Molière": 6.2}, "of_the_methods_but_Hartree–Fock": {"spread_in_%_of_r²SCAN's_distance": 0.1, "against_ZBL": "all stop the atoms closer together"}}]}, "momentum_transfer_cross_section": {"about": "The classical scattering integral of 1 − cos θ over the impact area, at that energy in the centre-of-mass frame, by our own quadrature. A calculated curve counts only where it's positive, so the pair's attraction is left out. The nuclear stopping is the energy that the moving atom loses to one at rest, integrated over the impact area, and so is that area times half its loss in a head-on collision. It's for the elements' mean masses, and leaves out electronic stopping.", "values": [{"energy_eV": 100, "area_Å²": {"r²SCAN": 3.83, "LDA": 3.77, "PBE0": 3.83, "ωB97M-V": 3.84, "Hartree–Fock": 3.9, "MP2": 3.85, "CCSD(T)": 3.86, "ZBL": 4.35, "Kr–C": 3.98, "Molière": 4.48}, "formulas'_errors_in_%_of_r²SCAN's_area": {"ZBL": 13.7, "Kr–C": 4.0, "Molière": 16.9}, "nuclear_stopping": {"Al on Ir": {"energy_in_the_laboratory_eV": 114, "eV_Å²": {"r²SCAN": 94.2, "ZBL": 107.0}}, "Ir on Al": {"energy_in_the_laboratory_eV": 812, "eV_Å²": {"r²SCAN": 671.0, "ZBL": 764.0}}}}, {"energy_eV": 300, "area_Å²": {"r²SCAN": 2.38, "LDA": 2.36, "PBE0": 2.38, "ωB97M-V": 2.38, "Hartree–Fock": 2.4, "MP2": 2.39, "CCSD(T)": 2.39, "ZBL": 2.59, "Kr–C": 2.41, "Molière": 2.81}, "formulas'_errors_in_%_of_r²SCAN's_area": {"ZBL": 8.8, "Kr–C": 1.2, "Molière": 17.9}, "nuclear_stopping": {"Al on Ir": {"energy_in_the_laboratory_eV": 342, "eV_Å²": {"r²SCAN": 176.0, "ZBL": 191.0}}, "Ir on Al": {"energy_in_the_laboratory_eV": 2437, "eV_Å²": {"r²SCAN": 1250.0, "ZBL": 1360.0}}}}, {"energy_eV": 1000, "area_Å²": {"r²SCAN": 1.24, "LDA": 1.24, "PBE0": 1.24, "ωB97M-V": 1.24, "Hartree–Fock": 1.25, "ZBL": 1.35, "Kr–C": 1.26, "Molière": 1.5}, "formulas'_errors_in_%_of_r²SCAN's_area": {"ZBL": 8.4, "Kr–C": 1.7, "Molière": 20.7}, "nuclear_stopping": {"Al on Ir": {"energy_in_the_laboratory_eV": 1140, "eV_Å²": {"r²SCAN": 306.0, "ZBL": 332.0}}, "Ir on Al": {"energy_in_the_laboratory_eV": 8124, "eV_Å²": {"r²SCAN": 2180.0, "ZBL": 2360.0}}}}, {"energy_eV": 3000, "area_Å²": {"r²SCAN": 0.629, "LDA": 0.628, "PBE0": 0.629, "ωB97M-V": 0.629, "Hartree–Fock": 0.63, "ZBL": 0.675, "Kr–C": 0.639, "Molière": 0.735}, "formulas'_errors_in_%_of_r²SCAN's_area": {"ZBL": 7.3, "Kr–C": 1.5, "Molière": 16.8}, "nuclear_stopping": {"Al on Ir": {"energy_in_the_laboratory_eV": 3421, "eV_Å²": {"r²SCAN": 465.0, "ZBL": 499.0}}, "Ir on Al": {"energy_in_the_laboratory_eV": 24372, "eV_Å²": {"r²SCAN": 3310.0, "ZBL": 3550.0}}}}]}, "electronic_states": {"about": "In r²SCAN. The screening is the energy as a share of the bare nuclei's repulsion. The spin is the excess of electrons with one spin over those with the other, or 2S. Where S² is well over S(S + 1), the determinant mixes several spin states, and its spin needn't be the true ground state's. Other methods' spins are given where their lowest configuration's differs. A dipole is positive if the second atom's end is. The next configuration's energy is over the lowest's, and is given only where one that was run lies within 1 eV. It has to differ in its numbers of σ, π, δ or φ electrons, or of doubly filled orbitals.", "values": [{"distance_Å": 0.25, "screening": 0.163, "electrons": "34 σ, 36 π, 16 δ, 4 φ", "spin": 0, "S²": 0.0, "highest_filled_level_eV": -3.95, "dipole_D": -0.95, "starts_tried": 8}, {"distance_Å": 0.3, "screening": 0.125, "electrons": "33 σ, 37 π, 16 δ, 4 φ", "spin": 2, "S²": 2.01, "highest_filled_level_eV": -3.0, "dipole_D": -2.67, "next_configuration_eV": 0.27, "starts_tried": 12}, {"distance_Å": 0.35, "screening": 0.0977, "electrons": "32 σ, 38 π, 16 δ, 4 φ", "spin": 2, "S²": 2.01, "highest_filled_level_eV": -4.08, "dipole_D": -2.59, "next_configuration_eV": 0.76, "starts_tried": 11}, {"distance_Å": 0.4, "screening": 0.0779, "electrons": "34 σ, 36 π, 16 δ, 4 φ", "spin": 0, "S²": 0.0, "highest_filled_level_eV": -3.44, "dipole_D": 0.87, "spin_in_other_methods": {"Hartree–Fock": 2}, "next_configuration_eV": 0.03, "starts_tried": 13}, {"distance_Å": 0.45, "screening": 0.0624, "electrons": "34 σ, 36 π, 16 δ, 4 φ", "spin": 0, "S²": 0.0, "highest_filled_level_eV": -4.85, "dipole_D": 1.75, "starts_tried": 8}, {"distance_Å": 0.5, "screening": 0.0501, "electrons": "34 σ, 36 π, 16 δ, 4 φ", "spin": 0, "S²": 0.0, "highest_filled_level_eV": -5.0, "dipole_D": 1.78, "next_configuration_eV": 0.64, "starts_tried": 8}, {"distance_Å": 0.6, "screening": 0.0331, "electrons": "33 σ, 37 π, 16 δ, 4 φ", "spin": 2, "S²": 2.02, "highest_filled_level_eV": -5.08, "dipole_D": 1.24, "spin_in_other_methods": {"MP2": 0, "CCSD(T)": 0}, "next_configuration_eV": 0.64, "starts_tried": 13}, {"distance_Å": 0.7, "screening": 0.0228, "electrons": "33 σ, 37 π, 16 δ, 4 φ", "spin": 2, "S²": 2.02, "highest_filled_level_eV": -5.21, "dipole_D": 0.75, "next_configuration_eV": 0.03, "starts_tried": 16}, {"distance_Å": 0.8, "screening": 0.016, "electrons": "33 σ, 37 π, 16 δ, 4 φ", "spin": 2, "S²": 2.01, "highest_filled_level_eV": -4.73, "dipole_D": 0.93, "next_configuration_eV": 0.28, "starts_tried": 11}, {"distance_Å": 0.9, "screening": 0.0112, "electrons": "33 σ, 37 π, 16 δ, 4 φ", "spin": 2, "S²": 2.01, "highest_filled_level_eV": -4.11, "dipole_D": 1.6, "next_configuration_eV": 0.47, "starts_tried": 12}, {"distance_Å": 1.0, "screening": 0.00778, "electrons": "34 σ, 36 π, 16 δ, 4 φ", "spin": 0, "S²": 0.0, "highest_filled_level_eV": -3.95, "dipole_D": 2.58, "spin_in_other_methods": {"Hartree–Fock": 2}, "next_configuration_eV": 0.06, "starts_tried": 11}, {"distance_Å": 1.1, "screening": 0.00535, "electrons": "34 σ, 36 π, 16 δ, 4 φ", "spin": 0, "S²": 0.01, "highest_filled_level_eV": -3.65, "dipole_D": 4.49, "spin_in_other_methods": {"Hartree–Fock": 2}, "next_configuration_eV": 0.25, "starts_tried": 8}, {"distance_Å": 1.2, "screening": 0.0036, "electrons": "34 σ, 36 π, 16 δ, 4 φ", "spin": 0, "S²": 0.48, "highest_filled_level_eV": -4.48, "dipole_D": 0.91, "spin_in_other_methods": {"Hartree–Fock": 2}, "next_configuration_eV": 0.43, "starts_tried": 13}, {"distance_Å": 1.3, "screening": 0.00238, "electrons": "34 σ, 36 π, 16 δ, 4 φ", "spin": 0, "S²": 0.34, "highest_filled_level_eV": -4.7, "dipole_D": 0.38, "next_configuration_eV": 0.7, "starts_tried": 15}, {"distance_Å": 1.4, "screening": 0.00152, "electrons": "34 σ, 36 π, 16 δ, 4 φ", "spin": 0, "S²": 0.1, "highest_filled_level_eV": -4.4, "dipole_D": -0.28, "next_configuration_eV": 0.9, "starts_tried": 14}, {"distance_Å": 1.5, "screening": 0.00091, "electrons": "34 σ, 36 π, 16 δ, 4 φ", "spin": 0, "S²": 0.0, "highest_filled_level_eV": -3.95, "dipole_D": -0.89, "spin_in_other_methods": {"Hartree–Fock": 2}, "next_configuration_eV": 0.25, "starts_tried": 16}, {"distance_Å": 1.6, "screening": 0.000442, "electrons": "35 σ, 36 π, 15 δ, 4 φ", "spin": 2, "S²": 2.03, "highest_filled_level_eV": -4.71, "dipole_D": -0.68, "spin_in_other_methods": {"LDA": 0, "ωB97M-V": 0, "MP2": 0, "CCSD(T)": 0}, "next_configuration_eV": 0.25, "starts_tried": 17}, {"distance_Å": 1.8, "screening": -0.000169, "electrons": "35 σ, 36 π, 15 δ, 4 φ", "spin": 2, "S²": 2.03, "highest_filled_level_eV": -5.03, "dipole_D": -0.5, "next_configuration_eV": 0.83, "starts_tried": 18}, {"distance_Å": 2.0, "screening": -0.00046, "electrons": "35 σ, 36 π, 15 δ, 4 φ", "spin": 2, "S²": 2.05, "highest_filled_level_eV": -4.97, "dipole_D": -0.33, "starts_tried": 17}]}, "convergence_with_the_basis": [{"distance_Å": 0.4, "r²SCAN_eV": {"double_zeta": 2833.9, "triple_zeta": 2805.9, "quadruple_zeta": 2802.1}, "triple_over_quadruple_in_%": 0.1}, {"distance_Å": 0.8, "r²SCAN_eV": {"double_zeta": 292.0, "triple_zeta": 288.0, "quadruple_zeta": 287.3}, "triple_over_quadruple_in_%": 0.3}, {"distance_Å": 1.3, "r²SCAN_eV": {"double_zeta": 26.99, "triple_zeta": 26.4, "quadruple_zeta": 26.31}, "triple_over_quadruple_in_%": 0.3}, {"distance_Å": 1.6, "r²SCAN_eV": {"double_zeta": 4.16, "triple_zeta": 3.984, "quadruple_zeta": 3.962}, "triple_over_quadruple_in_%": 0.6}], "against_VASP": {"about": "How close VASP's PAW files can come. These are other runs than those above: r²SCAN without spin and with Fermi smearing of 0.3 eV, for the pair and its atoms, so that both codes treat spin and occupations alike. The values are free energies. VASP had its PBE-made files, a cubic box of 11 Å and the stated cutoff. Its error is against PySCF with all electrons, and includes those of its frozen cores, its overlapping spheres, its cutoff and its box, and that of PySCF's basis. The box's reached 3.5% in tests with Cs, at 3 eV. VASP's error is given as a percentage only where the all-electron repulsion is over 3 eV. A null is a run that didn't converge or finish, as VASP's may not where its spheres overlap far.", "values": [{"distance_Å": 0.9, "all_electrons_eV": 178.8, "VASP_eV": {"Al and Ir at 400 eV": 48.87, "Al_sv_GW and Ir_sv_GW at 900 eV": 102.6}, "error_in_%": {"Al and Ir at 400 eV": -72.7, "Al_sv_GW and Ir_sv_GW at 900 eV": -42.7}}, {"distance_Å": 1.0, "all_electrons_eV": 111.4, "VASP_eV": {"Al and Ir at 400 eV": 36.1, "Al_sv_GW and Ir_sv_GW at 900 eV": 81.56}, "error_in_%": {"Al and Ir at 400 eV": -67.6, "Al_sv_GW and Ir_sv_GW at 900 eV": -26.8}}, {"distance_Å": 1.1, "all_electrons_eV": 69.43, "VASP_eV": {"Al and Ir at 400 eV": 27.35, "Al_sv_GW and Ir_sv_GW at 900 eV": 59.98}, "error_in_%": {"Al and Ir at 400 eV": -60.6, "Al_sv_GW and Ir_sv_GW at 900 eV": -13.6}}, {"distance_Å": 1.2, "all_electrons_eV": 42.84, "VASP_eV": {"Al and Ir at 400 eV": 20.63, "Al_sv_GW and Ir_sv_GW at 900 eV": 40.95}, "error_in_%": {"Al and Ir at 400 eV": -51.9, "Al_sv_GW and Ir_sv_GW at 900 eV": -4.4}}, {"distance_Å": 1.3, "all_electrons_eV": 25.98, "VASP_eV": {"Al and Ir at 400 eV": 14.97, "Al_sv_GW and Ir_sv_GW at 900 eV": 25.85}, "error_in_%": {"Al and Ir at 400 eV": -42.4, "Al_sv_GW and Ir_sv_GW at 900 eV": -0.5}}, {"distance_Å": 1.4, "all_electrons_eV": 15.15, "VASP_eV": {"Al and Ir at 400 eV": 10.08, "Al_sv_GW and Ir_sv_GW at 900 eV": 15.34}, "error_in_%": {"Al and Ir at 400 eV": -33.5, "Al_sv_GW and Ir_sv_GW at 900 eV": 1.3}}, {"distance_Å": 1.5, "all_electrons_eV": 8.045, "VASP_eV": {"Al and Ir at 400 eV": 5.91, "Al_sv_GW and Ir_sv_GW at 900 eV": 8.237}, "error_in_%": {"Al and Ir at 400 eV": -26.5, "Al_sv_GW and Ir_sv_GW at 900 eV": 2.4}}, {"distance_Å": 1.6, "all_electrons_eV": 3.344, "VASP_eV": {"Al and Ir at 400 eV": 2.535, "Al_sv_GW and Ir_sv_GW at 900 eV": 3.46}, "error_in_%": {"Al and Ir at 400 eV": -24.2, "Al_sv_GW and Ir_sv_GW at 900 eV": 3.5}}, {"distance_Å": 1.8, "all_electrons_eV": -1.714, "VASP_eV": {"Al and Ir at 400 eV": -1.788, "Al_sv_GW and Ir_sv_GW at 900 eV": -1.693}}, {"distance_Å": 2.0, "all_electrons_eV": -3.61, "VASP_eV": {"Al and Ir at 400 eV": -3.603, "Al_sv_GW and Ir_sv_GW at 900 eV": -3.612}}, {"distance_Å": 2.2, "all_electrons_eV": -4.051, "VASP_eV": {"Al and Ir at 400 eV": -4.042, "Al_sv_GW and Ir_sv_GW at 900 eV": -4.052}}]}, "run_times": ["a free atom's levels in PySCF, in r²SCAN and then Hartree–Fock, to choose its frozen core, 2 runs (1 atoms): 2 to 10 s each on 16 vCPUs (AMD EPYC).", "all-electron runs of a free atom in PySCF: a search of its configurations in r²SCAN, and then LDA, PBE0, ωB97M-V, Hartree–Fock, MP2 and CCSD(T), 2 runs (1 atoms): 7 to 340 s each on 16 vCPUs (AMD EPYC).", "all-electron runs of the pair at each distance in PySCF: a search of its configurations in r²SCAN, and then LDA, PBE0, ωB97M-V, Hartree–Fock, MP2 and CCSD(T) (2 atoms): 2,810 s on 32 vCPUs (AMD EPYC).", "a search of the pair's configurations, in all-electron Hartree–Fock in PySCF (2 atoms): 3,248 s on 16 vCPUs (Intel Xeon).", "all-electron runs of a free atom in PySCF, from each high-spin filling of its s and d orbitals: r²SCAN, LDA, PBE0, ωB97M-V, Hartree–Fock, MP2 and CCSD(T) (1 atoms): 779 s on 16 vCPUs (AMD EPYC).", "all-electron r²SCAN single points without spin in PySCF, of the pair and its atoms (2 atoms): 179 s on 16 vCPUs (AMD EPYC)."]}